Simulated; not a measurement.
{"formula": "Zn14GaAl", "space_group": "P4/mmm", "property": "optical response and colour of a metal", "method": {"name": "r²SCAN", "program": "dft", "known_error": "In our tests on 21 metals, its reflectance near 633 nm missed the measured one by 4 percentage points in the median, but by 19 to 28 in copper, TiN and AuAl₂, and in an earlier test by 38 in VN."}, "notes": ["The spectrum is that of independent particles, without local fields or spin–orbit coupling. The free electrons' damping isn't calculated, but taken as 0.1 eV. The transitions between bands are smeared by 0.1 eV, and their lifetimes, which would smooth peaks and dips, are left out.", "A reflectance is a flat surface's at normal incidence, and the colour is that of its mirror reflection in daylight. They and ε are means over polarisations. The film is free-standing and has that mean ε, and the sunlight is AM1.5G. The sphere is far smaller than the wavelength, and a value for a range is a mean over photon energy. The dip is the lowest clear local minimum from 390 to 750 nm, and its place is only rough.", "The lowest plasmon is taken as the first energy at which ε₁ rises through zero with an ε₂ under 2, or under 5 if that zero is sharp. The strongest peak of energy loss can lie far higher. Over 8 eV ε₁ often grazes zero, so the plasmon can be many eV wide, and another zero could have counted. Its energy hasn't been tested against measurement."], "caution": "The crystal's structure or ground state is in some doubt; see the notes after the results.", "structure": {"cell": {"a": 5.493, "c": 7.78}, "sites": [["Zn", "1a", 0, 0, 0], ["Zn", "1c", 0.5, 0.5, 0], ["Zn", "2e", 0, 0.5, 0.5], ["Zn", "2f", 0, 0.5, 0], ["Zn", "8r", 0.251, 0.251, 0.2457], ["Ga", "1b", 0, 0, 0.5], ["Al", "1d", 0.5, 0.5, 0.5]], "relaxed_in": "r²SCAN", "starting_structure": "a calculated one from the Alexandria database"}, "values": {"unscreened_plasma_energy_of_free_electrons_eV": 10.6, "polarisation_of_plasmon_and_onset": "none, as they are those of the mean ε", "lowest_plasmon_eV": 12.56, "interband_onset_eV": null, "reflectance_percent": {"450 nm": 73, "550 nm": 89, "633 nm": 96, "650 nm": 96}, "permittivity_at_633_nm": {"ε1": -35, "ε2": 4.4}, "dip_in_reflectance": {"wavelength_nm": 470, "reflectance_percent": 72}, "interband_ε2": {"0.5 eV": 133, "0.75 eV": 37, "1 eV": 16, "1.25 eV": 8.4, "1.5 eV": 5.2, "2 eV": 2.9, "3 eV": 14, "5 eV": 1.6}, "plasmonic_quality_−ε1/ε2_at_633_nm": 7.9, "colour_CIELAB": {"L*": 95, "a*": 3, "b*": 11, "C*": 11}, "sunlight_absorbed_by_an_opaque_piece_percent": 8, "daylight_through_a_10_nm_film_percent": 25, "width_of_hyperbolic_range_eV": 0.0, "absorption_of_a_small_sphere_in_water_um2_per_um3": {"400 to 700 nm": 7.3, "700 to 1350 nm": 0.27}, "mean_interband_ε2_from_800_to_2500_nm": 28}, "ground_state": {"method": "r²SCAN", "program": "dft", "energy_above_hull_meV_per_atom": 43, "magnetic_order": "none"}, "notes_on_the_results": {"notes": ["With the transitions between bands, the lowest plasmon lies at 12.56 eV, where the mean ε₁ rises through zero and ε₂, with the free electrons' part, is 0.69.", "Up to 8 eV, the mean ε₂ of the transitions between bands has a local peak of 15 at 2.8 eV. It is already over 1 at 0.3 eV, the lowest energy that is looked at, so no onset is given. A clear window, in which it stays under 1 just above the plasmon, is looked for only where the plasmon lies under 5 eV.", "Between 0.5 and 5 eV, a small sphere of it in water absorbs with its most prominent peak at 2.60 eV, where its cross-section for each volume is 13 μm² per μm³ and ε is −13 + 12i for the polarisation that absorbs most. By 5 eV that cross-section has risen further, to 54. The sphere's plasmon needs ε₁ near −3.5 and a small ε₂.", "The remaining notes are on the crystal's structure and ground state.", "Another structure of this formula, one built by analogy in space group P-6m2, lies 10 meV per atom below the crystal."]}, "run_times": {"this_property": ["r²SCAN single point with independent-particle optics (16 atoms, 256 k-points, 167 bands, k·p interpolation between the k-points): 2.6 min on 4 vCPUs (AMD EPYC)."]}}